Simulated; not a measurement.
{"formula": "La8CoRh2Ir", "space_group": "P2/m", "property": "relaxed structure and formation energy", "method": {"name": "r²SCAN", "program": "dft", "known_error": "On alloys and other crystals with few anions or none in our tests, it missed measured formation enthalpies by 0.05 eV per atom and volumes by 1.5% on average. Its competing phases and elements may have used any of our builds. Put on one zero, their energies agreed within 0.13 meV per atom in nine of ten, but about one magnetic run in fifty ended in another state."}, "notes": ["A learned potential took the relaxation's first steps, and DFT finished it. No distortion of lower symmetry was looked for, except any that an order of spins or orbitals brings, so the crystal may be unstable against one.", "The values with spin–orbit coupling rest on a further run, with no atom moved. All the others leave it out.", "The hull is built from a list of measured and predicted phases of these elements, in the same method. Most of those were relaxed by a learned potential and then loosely by DFT, which in a few left the potential's cell as it was.", "In our tests the cohesive energies of 22 transition metals missed by 0.4 eV per atom on average, and a compound carries its elements' errors in proportion.", "The states at the Fermi level are averaged over about 0.1 eV.", "A label such as La1 counts that element's sites, in the structure's order.", "The formation energy is relative to double hcp La, ferromagnetic fcc Co (lower in r²SCAN than its usual form), fcc Rh and fcc Ir.", "Our list of phases has no other structure of this formula, so none was compared.", "r²SCAN puts the magnetic metals Cr, Fe and Co too low in energy beside many of their compounds, so one that has been made can seem unstable, most of all where that element is among its competing phases. In our tests, the formation energies of CoSb, Co₂P, Zr₂Co, HfCo₂, FeGe, FeSi and Cr₃Si lay about 0.1 to 0.2 eV per atom above measured ones, but those of Pt's alloys with Cr or Fe (CrPt₃, FePt, FePt₃ and Fe₃Pt) lay about as far below."], "values": {"formation_energy_eV_per_atom": -0.454, "energy_above_hull_meV_per_atom": 51, "cohesive_energy_eV_per_atom": 4.97, "band_gap_eV": 0.0, "states_at_fermi_level_per_eV_per_atom": 0.81, "unenhanced_sommerfeld_coefficient_mJ_per_K2_per_mol_of_atoms": 1.9, "density_g_per_cm3": 6.66, "volume_Å3_per_atom": 32.58, "magnetic_order": "none", "formation_energy_with_spin_orbit_eV_per_atom": -0.447, "band_gap_with_spin_orbit_eV": 0.0, "states_at_fermi_level_with_spin_orbit_per_eV_per_atom": 0.81, "dimensions_of_bonding": 3, "is_polar": false, "nearest_neighbours_Å": {"La–Co": 2.72, "La–Rh": 2.84, "La–Ir": 2.85}, "neighbours": {"La1": "2 Rh at 2.84 Å, 1 Co at 2.94 Å and 9 La at 3.80 to 4.12 Å", "La2": "2 Rh at 2.84 Å, 1 Ir at 2.97 Å and 1 La at 3.76 Å", "La3": "1 Co at 2.72 Å, 1 Ir at 2.85 Å, 1 Rh at 2.99 Å and 10 La at 3.61 to 4.21 Å", "Co": "6 La (4 at 2.72 and 2 at 2.94 Å) [octahedron, angles 83 to 97°]", "Rh": "6 La (4 at 2.84 and 2 at 2.99 Å) [octahedron, angles 83 to 97°]", "Ir": "6 La (4 at 2.85 and 2 at 2.97 Å) [octahedron, angles 79 to 101°]"}, "lowest_mixture_of_other_formulas": [{"formula": "La7Rh3", "space_group": "P6_3mc", "share_of_atoms": 0.556, "formation_energy_eV_per_atom": -0.572, "structure_is_from": "the Materials Project"}, {"formula": "La7Ir3", "space_group": "P6_3mc", "share_of_atoms": 0.278, "formation_energy_eV_per_atom": -0.635, "structure_is_from": "the Materials Project"}, {"formula": "LaCo", "space_group": "P6_3/mmc", "share_of_atoms": 0.167, "formation_energy_eV_per_atom": -0.07, "structure_is_from": "our own calculations"}], "energy_above_that_mixture_meV_per_atom": 51}, "structure": {"cell": {"a": 6.774, "b": 8.473, "c": 6.813, "beta": 90.57}, "sites": [["La", "2m", 0.2855, 0, 0.6771], ["La", "2n", 0.2862, 0.5, 0.6733], ["La", "4o", 0.2062, 0.2401, 0.1697], ["Co", "1a", 0, 0, 0], ["Rh", "2l", 0.5, 0.2491, 0.5], ["Ir", "1b", 0, 0.5, 0]], "relaxed_in": "r²SCAN", "before_relaxation": {"source": "a calculated one from the Alexandria database", "space_group": "P2/m", "cell": {"a": 6.728, "b": 8.5, "c": 6.811, "beta": 90.24}, "sites": [["La", "2m", 0.2713, 0, 0.6749], ["La", "2n", 0.2742, 0.5, 0.6688], ["La", "4o", 0.2194, 0.2417, 0.1665], ["Co", "1a", 0, 0, 0], ["Rh", "2l", 0.5, 0.248, 0.5], ["Ir", "1b", 0, 0.5, 0]]}}, "notes_on_the_results": {"notes": ["No lower state came from starting with parallel or opposed spins."]}, "run_times": {"relaxation_and_ground_state": ["The learned potential PET-OMat, first guess at the structure, which DFT may not use (12 atoms): 9 s on 4 vCPUs (AMD EPYC).", "r²SCAN single point, 2 runs (12 atoms): 24 s (90 k-points, light settings) and 98 s (36 k-points, spin-polarised) on 4 vCPUs (AMD EPYC).", "r²SCAN single point, 12 runs (12 atoms): from 18 s to 84 s (both of those: 90 k-points, spin-polarised, light settings) on 16 vCPUs (AMD EPYC), summing to 6.6 min.", "r²SCAN relaxation (12 atoms, 96 k-points, 7 steps): 33 s on 16 vCPUs (AMD EPYC).", "r²SCAN single point with band energies (12 atoms, 108 k-points, bands at 204 k-points): 38 s on 16 vCPUs (AMD EPYC).", "r²SCAN single point with density of states (12 atoms, 54 k-points, 432-point k-mesh for the density of states): 15 s on 16 vCPUs (AMD EPYC).", "r²SCAN+SOC single point with density of states (12 atoms, 54 k-points, 432-point k-mesh for the density of states): 1.9 min on 16 vCPUs (AMD EPYC).", "Together these used 2.8 vCPU-hours."]}}